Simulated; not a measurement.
{"formula": "NpO(PO4)", "space_group": "Pnma", "property": "band gap", "method": {"name": "HSE06, without phonons or spin–orbit coupling", "program": "dft", "known_error": "We have no test on such magnets, and in our tests on four magnetic dioxides of actinides HSE06 missed the measured gap by 0.3 eV on average."}, "notes": ["Spin–orbit coupling, which is left out, splits a partly filled f shell, and may change this gap markedly.", "Coordinates of k are in the reciprocal axes of the conventional cell.", "The remaining notes are on the crystal's structure and ground state.", "A partly filled 5f shell has several states in r²SCAN, and a calculation can end in one that is up to 0.1 eV per atom above the lowest, with another gap and another ranking of the magnetic orders.", "The ground state's moments on neptunium are the spins alone, without the orbital moments that spin–orbit coupling brings. The real moments on neptunium, and their order, may be quite different, or they may vanish.", "r²SCAN puts the filled 5f levels of neptunium too high and the empty ones too low, so the real gap may be much wider than r²SCAN's, as it was by 1.5 to 2 eV in our tests of three dioxides.", "r²SCAN can choose the wrong magnetic order, or give one to a crystal that really has none."], "caution": "The crystal's structure or ground state is in some doubt; see the notes after the results.", "structure": {"cell": {"a": 7.937, "b": 6.889, "c": 7.559}, "sites": [["Np", "4c", 0.1225, 0.25, 0.2558], ["P", "4c", 0.3803, 0.25, 0.6402], ["O", "4c", 0.037, 0.25, 0.9816], ["O", "4c", 0.219, 0.25, 0.5267], ["O", "4c", 0.3697, 0.25, 0.1834], ["O", "8d", 0.1157, 0.5686, 0.2572]], "relaxed_in": "r²SCAN", "starting_structure": "a calculated one from the Alexandria database"}, "values": {"band_gap_eV": 3.28, "gap_type": "indirect, but nearly direct", "valence_top_at": "zone-boundary point k = (0, 0.5, 0.5)", "conduction_bottom_at": "Γ", "least_direct_gap_eV": 3.31, "least_direct_gap_at": "zone-boundary point k = (0, 0.5, 0.5)", "band_gap_with_spin_orbit_eV": null}, "ground_state": {"method": "r²SCAN", "program": "dft", "energy_above_hull_meV_per_atom": 35, "band_gap_eV": 1.18, "band_gap_with_spin_orbit_eV": 0.83, "magnetic_order": "antiferromagnetic"}, "notes_on_the_results": {"notes": ["HSE06 with spin–orbit coupling isn't set up here for magnets. The change that the coupling makes in r²SCAN would leave a gap of 2.94 eV, but what it does to this partly filled shell there needn't hold in HSE06.", "The remaining notes are on the crystal's structure and ground state.", "The crystal lies 35 meV per atom above another structure of this formula, one built by analogy with a form of UPO₅, in space group P-1."]}, "run_times": {"this_property": ["HSE06 single point with band energies, 2 runs (28 atoms, 3×3×3 k-mesh, bands at 8 k-points, spin-polarised): 15 to 19 min each on 16 vCPUs (Intel Xeon).", "PBEsol+U single point, 2 runs (28 atoms, 8 k-points, spin-polarised): 44 to 85 s each on 4 vCPUs (Intel Xeon).", "PBEsol+U search for the lowest filling of the orbitals (28 atoms, 8 k-points, spin-polarised, light settings): 3.4 min on 4 vCPUs (Intel Xeon).", "Together these used 9.3 vCPU-hours."]}}